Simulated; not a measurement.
{"formula": "Ti3V2P3", "space_group": "P6_3/mcm", "property": "orbital make-up of the electronic states", "method": {"name": "r²SCAN, with Löwdin's projections of the states", "program": "our DFT code", "known_error": "In our tests on 61 crystals, our DFT code and VASP agreed within 0.05 eV on a centre and 1 point on a share nine times in ten, but another choice of orbitals often changes a share by 10 to 60% of itself, and typically moves a centre by 0.1 eV, or by 0.3 for an early metal's d and 0.7 for a metal's p."}, "notes": ["Our DFT code projects the states on free atoms' orbitals, made orthogonal by Löwdin's method, and our own script averages over energy, so counts and shares are approximate.", "A shell's centre is the mean energy of the middle 80% of its filled states, over all its element's atoms, and its marks are the means around their 10% and 90% points. Its count includes its share of the bonds, so a formally empty shell has one too.", "Energies are from the Fermi level, and states are counted down to −17 eV. A shell may have gaps between its marks, so its centre is a mean and needn't be a level. Weight in a distant band can pull a mark far out, and the centre too.", "Densities of states are of both spins, and are converged to about 5%, except beside narrow peaks and in dips. Those at the Fermi level are averaged over about 0.1 eV, so beside a steep edge they take in its tail.", "The rest of the states lies in shells that aren't named, such as most elements' outer s, or in no orbital, as between the atoms. Most metals' empty p shells aren't projected on, so their neighbours' counts and shares take in part of that weight."], "values": {"filled_shells": {"Ti 3d": {"electrons_per_atom": 3.1, "centre_eV": -2.29, "lower_mark_eV": -6.5, "upper_mark_eV": -0.3}, "V 3d": {"electrons_per_atom": 4.1, "centre_eV": -2.36, "lower_mark_eV": -5.9, "upper_mark_eV": -0.5}, "P 3p": {"electrons_per_atom": 3.8, "centre_eV": -4.94, "lower_mark_eV": -6.9, "upper_mark_eV": -3.1}}, "states_at_the_fermi_level_per_eV_per_atom": 0.7, "mean_states_per_eV_per_atom_in_ranges_from_the_fermi_level": {"−1.5 to 0 eV": 0.55, "−0.3 to 0 eV": 0.74, "0 to 0.3 eV": 0.73, "0 to 1.5 eV": 0.92}, "shares_at_the_fermi_level_percent": {"Ti 3d": 64, "V 3d": 24, "P 3p": 5, "the rest": 8}, "states_at_the_fermi_level_per_eV_per_atom_of_its_element": {"Ti 3d": 1.18, "V 3d": 0.66, "P 3p": 0.095}}, "structure": {"cell": {"a": 7.131, "c": 4.912}, "sites": [["Ti", "6g", 0.258, 0, 0.25], ["V", "4d", "1/3", "2/3", 0], ["P", "6g", 0.6124, 0, 0.25]], "relaxed_in": "r²SCAN", "starting_structure": "a calculated one from the Alexandria database"}, "ground_state": {"method": "r²SCAN", "program": "our DFT code", "energy_above_hull_meV_per_atom": 100, "magnetic_order": "none"}, "notes_on_the_results": {"notes": ["Within 1.5 eV of the Fermi level the density of states, per eV and atom and averaged over about 0.1 eV, is highest (1.11) at +1.15 eV. Within 1.5 eV of the Fermi level it is lowest (0.40) at −0.95 eV."]}, "run_times": {"this_property": ["Our DFT code, r²SCAN single point with density of states (16 atoms, 252 k-points, 1,694-point k-mesh for the density of states): 17 s on 16 vCPUs (AMD EPYC)."]}}